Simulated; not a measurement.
{"formula": "Y6Ru5Cu", "space_group": "Cmmm", "property": "electric field gradients and quadrupole couplings", "method": {"name": "r²SCAN", "program": "dft", "known_error": "In our tests on 74 crystals, 83 quadrupole couplings of various elements lay typically 10% from the measured ones, and within 25% four times in five, though small ones can be far off."}, "notes": ["The gradients are for atoms at rest. Vzz is the tensor's principal value of largest size. A coupling is the size of eQVzz/h, for the isotope's tabulated quadrupole moment Q (Stone, IAEA, INDC(NDS)-0833, 2021). A site's number counts its element's sites in the structure's order."], "caution": "Some of these results are doubtful; see the notes after them.", "structure": {"cell": {"a": 4.819, "b": 14.413, "c": 6.799}, "sites": [["Y", "4k", 0, 0, 0.2451], ["Y", "8n", 0, 0.3313, 0.2476], ["Ru", "2b", 0.5, 0, 0], ["Ru", "4i", 0, 0.1659, 0], ["Ru", "4j", 0, 0.1652, 0.5], ["Cu", "2c", 0.5, 0, 0.5]], "relaxed_in": "r²SCAN", "starting_structure": "a calculated one from the Alexandria database"}, "values": {"sites": {"Y1": {"Vzz_1e21_V_per_m2": 1.86, "asymmetry": 0.37}, "Y2": {"Vzz_1e21_V_per_m2": 1.1, "asymmetry": 0.44}, "Ru1": {"Vzz_1e21_V_per_m2": 6.2, "asymmetry": 0.04, "isotope": "101Ru", "quadrupole_coupling_size_MHz": 69.0, "highest_NQR_line_MHz": 20.7}, "Ru2": {"Vzz_1e21_V_per_m2": null}, "Ru3": {"Vzz_1e21_V_per_m2": -2.23, "asymmetry": 0.25, "isotope": "101Ru", "quadrupole_coupling_size_MHz": 24.8, "highest_NQR_line_MHz": 7.35}, "Cu": {"Vzz_1e21_V_per_m2": 1.25, "asymmetry": 0.05, "Vzz_axis": "along c", "isotope": "63Cu", "quadrupole_coupling_size_MHz": 6.64, "highest_NQR_line_MHz": 3.32}}}, "ground_state": {"method": "r²SCAN", "program": "dft", "energy_above_hull_meV_per_atom": 15, "magnetic_order": "none"}, "notes_on_the_results": {"notes": ["In 10²¹ V/m², Vzz comes out as +0.37 (asymmetry 0.27) at Ru2. That isn't given as a value, since it changes much with the k-points.", "By Löwdin's projections, Cu's d orbitals hold 9.71 electrons, and dxy + dx²−y² − (dxz + dyz)/2 − dz² is 0.00, with z along the axis of Vzz. These counts move charge from anions to cations, so they compare only between sites with like neighbours, and to about 0.03 electron. A positive imbalance makes Vzz more positive, but uneven p orbitals, which aren't counted, often outweigh it.", "At Y1, Y2, Ru1 and Ru3, a coarser mesh of k-points may change the gradient by up to a quarter, or by 0.04 × 10²¹ V/m² where it is small."]}, "run_times": {"this_property": ["r²SCAN single point with electric field gradients, 2 runs (12 atoms): 14 s (420 k-points) and 23 s (900 k-points) on 16 vCPUs (AMD EPYC).", "r²SCAN single point (12 atoms, 420 k-points): 19 s on 16 vCPUs (AMD EPYC).", "Together these used 15 vCPU-minutes."]}}